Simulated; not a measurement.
{"material": "amorphous Si₀.₉Tm₀.₁O₁.₉₅ on 4H-SiC", "family": "amorphous insulators on GaN and silicon carbide", "design": {"channel": "4H-SiC", "host": "Si", "guest": "Tm", "share": 0.1, "nitrogen": 0}, "what": "one periodic stack of amorphous Si₀.₉Tm₀.₁O₁.₉₅ and 4H-SiC(0001), with two interfaces", "formula": "Tm4C120H24O82Si152", "method": "Quenched from the melt with the learned potential PET-MAD, and partly relaxed in r²SCAN (our DFT code) with the channel's inner planes held. The barriers use this stack's line-up, HSE06 edges for the channel, and dielectric-dependent PBE0 edges for the vibrating glass. The channel is two mirrored halves, whose backs are capped with hydrogen and face each other across a gap.", "check_against_measurements": {"summary": "Barriers for holes were compared with 18 photoemission values from three groups, mostly of simple oxides on GaN. A change of insulator within one group's values was 0.63 eV off, against 1.03 eV for predicting no change, but among the metal oxides alone it was hardly better than predicting no change. Barriers for electrons failed the same check (1.6 eV off, no better than no change), and oxynitrides, the interface's own dipole and the other properties are unchecked.", "properties": {"barrier for holes": {"bar": "missed, with an error in a change of 0.63 eV, where 0.5 was allowed and predicting no change gives 1.03", "least_change_taken_as_resolved": "0.65 eV"}}, "failed": {"barrier for electrons": "an error in a change of 1.63 eV, against a bar of 0.50 and 1.60 for predicting no change"}}, "known_limit": "Against 12 measured cases on GaN and SiC, ten of this method's conduction edges were within about 0.8 eV, as often high as low. MgO's was about 3 eV too low, and that of an oxide of Al and Ti 1.5 eV too high. So a change in the barrier for electrons between insulators was no better than predicting none. Where our DFT code holds a lanthanide's 4f shell in the core, it uses pslibrary's PAW files with an added f projector. That projector was set by agreement with VASP, so a repeat in VASP isn't wholly independent.", "caveats": ["The learned potential treated Tm as Lu. DFT has Tm with its 4f shell in the core, so the edges leave out any 4f levels.", "By our own rule, a cell is partly crystallised if its cations' strongest Bragg peak is over half a perfect crystal's. Glassy ones have 0.15 to 0.4 of it, and some lie between.", "The hybrid's gaps of these glasses can miss those of real films by about 2 eV either way. Silica's is 9.9 eV against a measured 8.9 (Afanas'ev and Stesmans, 2000), and MgO's barriers on GaN are 2.3 eV for holes and 0.1 for electrons, against a measured 1.2 and 2.8 (Supardan and colleagues, 2019)."], "against_photoemission": "This very pair wasn't compared. In the check's SiO₂ on 4H-SiC, the insulator's conduction edge over the channel's valence edge is 0.13 eV above one group's measured value, and the barrier for holes is 0.88 eV above one group's measured value. This design may miss by another amount.", "quench_ps": 13.8, "partly_crystallised": false, "strongest_bragg_peak_of_the_cations": 0.226, "barriers_ev": {"electrons": 2.662, "holes": 3.133}, "r2scan_gap_at_one_k_point_ev": 2.992, "largest_force_left_ev_angstrom": 0.038, "structure_from_learned_potential": {"lattice_angstrom": [[9.228, 5.328, 0.0], [-9.228, 5.328, 0.0], [0.0, 0.0, 45.954]], "sites_fractional": [["Si", 0.995, 0.4978, 0.5948], ["Si", 0.1677, 0.8276, 0.597], ["Si", 0.9964, 0.9977, 0.5966], ["Si", 0.1689, 0.3398, 0.5995], ["Si", 0.3395, 0.6695, 0.595], ["Si", 0.3616, 0.1778, 0.5971], ["Si", 0.5111, 0.509, 0.5984], ["Si", 0.6684, 0.8384, 0.5937], ["Si", 0.5004, 0.9959, 0.5968], ["Si", 0.6376, 0.3153, 0.5962], ["Si", 0.8383, 0.6706, 0.5954], ["Si", 0.8316, 0.1678, 0.5952], ["C", 0.1672, 0.6637, 0.5821], ["C", 0.334, 0.9979, 0.5842], ["C", 0.1736, 0.1696, 0.5881], ["C", 0.3379, 0.5011, 0.5845], ["C", 0.501, 0.8347, 0.5804], ["C", 0.4997, 0.3467, 0.5795], ["C", 0.6718, 0.6721, 0.5826], ["C", 0.8357, 0.0043, 0.5813], ["C", 0.663, 0.1643, 0.5826], ["C", 0.8232, 0.4934, 0.5842], ["C", 0.0056, 0.8356, 0.5823], ["C", 0.0015, 0.3336, 0.583], ["Si", 0.167, 0.6664, 0.5413], ["Si", 0.333, 0.9994, 0.5421], ["Si", 0.1687, 0.1677, 0.5432], ["Si", 0.3343, 0.4994, 0.5424], ["Si", 0.4999, 0.8338, 0.5405], ["Si", 0.5, 0.3363, 0.5403], ["Si", 0.667, 0.6667, 0.5415], ["Si", 0.8336, 0.0006, 0.5409], ["Si", 0.6658, 0.1662, 0.5415], ["Si", 0.8302, 0.498, 0.5421], ["Si", 0.0013, 0.834, 0.5414], ["Si", 0.0009, 0.3335, 0.5417], ["C", 0.1667, 0.5, 0.528], ["C", 0.3333, 0.8333, 0.528], ["C", 0.1667, 1.0, 0.528], ["C", 0.3333, 0.3333, 0.528], ["C", 0.5, 0.6667, 0.528], ["C", 0.5, 0.1667, 0.528], ["C", 0.6667, 0.5, 0.528], ["C", 0.8333, 0.8333, 0.528], ["C", 0.6667, 1.0, 0.528], ["C", 0.8333, 0.3333, 0.528], ["C", 0.0, 0.6667, 0.528], ["C", 0.0, 0.1667, 0.528], ["Si", 0.1667, 0.5, 0.4868], ["Si", 0.3333, 0.8333, 0.4868], ["Si", 0.1667, 1.0, 0.4868], ["Si", 0.3333, 0.3333, 0.4868], ["Si", 0.5, 0.6667, 0.4868], ["Si", 0.5, 0.1667, 0.4868], ["Si", 0.6667, 0.5, 0.4868], ["Si", 0.8333, 0.8333, 0.4868], ["Si", 0.6667, 1.0, 0.4868], ["Si", 0.8333, 0.3333, 0.4868], ["Si", 0.0, 0.6667, 0.4868], ["Si", 0.0, 0.1667, 0.4868], ["C", 0.1667, 0.6667, 0.473], ["C", 0.3333, 0.0, 0.473], ["C", 0.1667, 0.1667, 0.473], ["C", 0.3333, 0.5, 0.473], ["C", 0.5, 0.8333, 0.473], ["C", 0.5, 0.3333, 0.473], ["C", 0.6667, 0.6667, 0.473], ["C", 0.8333, 0.0, 0.473], ["C", 0.6667, 0.1667, 0.473], ["C", 0.8333, 0.5, 0.473], ["C", 0.0, 0.8333, 0.473], ["C", 0.0, 0.3333, 0.473], ["Si", 0.1667, 0.6667, 0.432], ["Si", 0.3333, 0.0, 0.432], ["Si", 0.1667, 0.1667, 0.432], ["Si", 0.3333, 0.5, 0.432], ["Si", 0.5, 0.8333, 0.432], ["Si", 0.5, 0.3333, 0.432], ["Si", 0.6667, 0.6667, 0.432], ["Si", 0.8333, 0.0, 0.432], ["Si", 0.6667, 0.1667, 0.432], ["Si", 0.8333, 0.5, 0.432], ["Si", 0.0, 0.8333, 0.432], ["Si", 0.0, 0.3333, 0.432], ["C", 1.0, 0.5, 0.4184], ["C", 0.1667, 0.8333, 0.4184], ["C", 0.0, 0.0, 0.4184], ["C", 0.1667, 0.3333, 0.4184], ["C", 0.3333, 0.6667, 0.4184], ["C", 0.3333, 0.1667, 0.4184], ["C", 0.5, 0.5, 0.4184], ["C", 0.6667, 0.8333, 0.4184], ["C", 0.5, 1.0, 0.4184], ["C", 0.6667, 0.3333, 0.4184], ["C", 0.8333, 0.6667, 0.4184], ["C", 0.8333, 0.1667, 0.4184], ["Si", 1.0, 0.5, 0.3772], ["Si", 0.1667, 0.8333, 0.3772], ["Si", 0.0, 0.0, 0.3772], ["Si", 0.1667, 0.3333, 0.3772], ["Si", 0.3333, 0.6667, 0.3772], ["Si", 0.3333, 0.1667, 0.3772], ["Si", 0.5, 0.5, 0.3772], ["Si", 0.6667, 0.8333, 0.3772], ["Si", 0.5, 1.0, 0.3772], ["Si", 0.6667, 0.3333, 0.3772], ["Si", 0.8333, 0.6667, 0.3772], ["Si", 0.8333, 0.1667, 0.3772], ["C", 0.1667, 0.6667, 0.3634], ["C", 0.3333, 0.0, 0.3634], ["C", 0.1667, 0.1667, 0.3634], ["C", 0.3333, 0.5, 0.3634], ["C", 0.5, 0.8333, 0.3634], ["C", 0.5, 0.3333, 0.3634], ["C", 0.6667, 0.6667, 0.3634], ["C", 0.8333, 0.0, 0.3634], ["C", 0.6667, 0.1667, 0.3634], ["C", 0.8333, 0.5, 0.3634], ["C", 0.0, 0.8333, 0.3634], ["C", 0.0, 0.3333, 0.3634], ["H", 0.1667, 0.6667, 0.3402], ["H", 0.3333, 0.0, 0.3402], ["H", 0.1667, 0.1667, 0.3402], ["H", 0.3333, 0.5, 0.3402], ["H", 0.5, 0.8333, 0.3402], ["H", 0.5, 0.3333, 0.3402], ["H", 0.6667, 0.6667, 0.3402], ["H", 0.8333, 0.0, 0.3402], ["H", 0.6667, 0.1667, 0.3402], ["H", 0.8333, 0.5, 0.3402], ["H", 0.0, 0.8333, 0.3402], ["H", 0.0, 0.3333, 0.3402], ["Si", 0.9962, 0.502, 0.0004], ["Si", 0.1641, 0.8384, 0.9994], ["Si", 0.9976, 0.003, 0.0013], ["Si", 0.1706, 0.3424, 0.9992], ["Si", 0.3335, 0.6708, 0.0012], ["Si", 0.3285, 0.1678, 0.9995], ["Si", 0.4968, 0.505, 0.9993], ["Si", 0.6658, 0.845, 0.9977], ["Si", 0.4988, 0.0049, 0.0016], ["Si", 0.6644, 0.3347, 0.0025], ["Si", 0.8311, 0.6635, 0.9985], ["Si", 0.8335, 0.1725, 0.0018], ["C", 0.1647, 0.6708, 0.0125], ["C", 0.3311, 0.003, 0.0137], ["C", 0.1654, 0.1721, 0.0136], ["C", 0.3335, 0.5044, 0.0149], ["C", 0.4997, 0.8374, 0.0139], ["C", 0.4958, 0.3359, 0.0127], ["C", 0.667, 0.6735, 0.0107], ["C", 0.832, 0.0035, 0.0138], ["C", 0.6656, 0.1694, 0.0155], ["C", 0.8316, 0.5022, 0.0153], ["C", 0.9959, 0.8328, 0.0134], ["C", 0.0022, 0.338, 0.0132], ["Si", 0.1662, 0.6676, 0.0545], ["Si", 0.3327, 0.0004, 0.0548], ["Si", 0.1667, 0.1682, 0.0547], ["Si", 0.3334, 0.5003, 0.0552], ["Si", 0.5004, 0.8338, 0.0549], ["Si", 0.4986, 0.3336, 0.0545], ["Si", 0.667, 0.6685, 0.0537], ["Si", 0.8327, 0.9999, 0.0549], ["Si", 0.6665, 0.1671, 0.0557], ["Si", 0.8334, 0.5008, 0.0554], ["Si", 0.9989, 0.8324, 0.0546], ["Si", 0.0008, 0.3342, 0.0547], ["C", 0.1667, 0.5, 0.0684], ["C", 0.3333, 0.8333, 0.0684], ["C", 0.1667, 1.0, 0.0684], ["C", 0.3333, 0.3333, 0.0684], ["C", 0.5, 0.6667, 0.0684], ["C", 0.5, 0.1667, 0.0684], ["C", 0.6667, 0.5, 0.0684], ["C", 0.8333, 0.8333, 0.0684], ["C", 0.6667, 1.0, 0.0684], ["C", 0.8333, 0.3333, 0.0684], ["C", 0.0, 0.6667, 0.0684], ["C", 0.0, 0.1667, 0.0684], ["Si", 0.1667, 0.5, 0.1096], ["Si", 0.3333, 0.8333, 0.1096], ["Si", 0.1667, 1.0, 0.1096], ["Si", 0.3333, 0.3333, 0.1096], ["Si", 0.5, 0.6667, 0.1096], ["Si", 0.5, 0.1667, 0.1096], ["Si", 0.6667, 0.5, 0.1096], ["Si", 0.8333, 0.8333, 0.1096], ["Si", 0.6667, 1.0, 0.1096], ["Si", 0.8333, 0.3333, 0.1096], ["Si", 0.0, 0.6667, 0.1096], ["Si", 0.0, 0.1667, 0.1096], ["C", 0.1667, 0.6667, 0.1233], ["C", 0.3333, 0.0, 0.1233], ["C", 0.1667, 0.1667, 0.1233], ["C", 0.3333, 0.5, 0.1233], ["C", 0.5, 0.8333, 0.1233], ["C", 0.5, 0.3333, 0.1233], ["C", 0.6667, 0.6667, 0.1233], ["C", 0.8333, 0.0, 0.1233], ["C", 0.6667, 0.1667, 0.1233], ["C", 0.8333, 0.5, 0.1233], ["C", 0.0, 0.8333, 0.1233], ["C", 0.0, 0.3333, 0.1233], ["Si", 0.1667, 0.6667, 0.1644], ["Si", 0.3333, 0.0, 0.1644], ["Si", 0.1667, 0.1667, 0.1644], ["Si", 0.3333, 0.5, 0.1644], ["Si", 0.5, 0.8333, 0.1644], ["Si", 0.5, 0.3333, 0.1644], ["Si", 0.6667, 0.6667, 0.1644], ["Si", 0.8333, 0.0, 0.1644], ["Si", 0.6667, 0.1667, 0.1644], ["Si", 0.8333, 0.5, 0.1644], ["Si", 0.0, 0.8333, 0.1644], ["Si", 0.0, 0.3333, 0.1644], ["C", 1.0, 0.5, 0.178], ["C", 0.1667, 0.8333, 0.178], ["C", 0.0, 0.0, 0.178], ["C", 0.1667, 0.3333, 0.178], ["C", 0.3333, 0.6667, 0.178], ["C", 0.3333, 0.1667, 0.178], ["C", 0.5, 0.5, 0.178], ["C", 0.6667, 0.8333, 0.178], ["C", 0.5, 1.0, 0.178], ["C", 0.6667, 0.3333, 0.178], ["C", 0.8333, 0.6667, 0.178], ["C", 0.8333, 0.1667, 0.178], ["Si", 1.0, 0.5, 0.2192], ["Si", 0.1667, 0.8333, 0.2192], ["Si", 0.0, 0.0, 0.2192], ["Si", 0.1667, 0.3333, 0.2192], ["Si", 0.3333, 0.6667, 0.2192], ["Si", 0.3333, 0.1667, 0.2192], ["Si", 0.5, 0.5, 0.2192], ["Si", 0.6667, 0.8333, 0.2192], ["Si", 0.5, 1.0, 0.2192], ["Si", 0.6667, 0.3333, 0.2192], ["Si", 0.8333, 0.6667, 0.2192], ["Si", 0.8333, 0.1667, 0.2192], ["C", 0.1667, 0.6667, 0.2329], ["C", 0.3333, 0.0, 0.2329], ["C", 0.1667, 0.1667, 0.2329], ["C", 0.3333, 0.5, 0.2329], ["C", 0.5, 0.8333, 0.2329], ["C", 0.5, 0.3333, 0.2329], ["C", 0.6667, 0.6667, 0.2329], ["C", 0.8333, 0.0, 0.2329], ["C", 0.6667, 0.1667, 0.2329], ["C", 0.8333, 0.5, 0.2329], ["C", 0.0, 0.8333, 0.2329], ["C", 0.0, 0.3333, 0.2329], ["H", 0.1667, 0.6667, 0.2562], ["H", 0.3333, 0.0, 0.2562], ["H", 0.1667, 0.1667, 0.2562], ["H", 0.3333, 0.5, 0.2562], ["H", 0.5, 0.8333, 0.2562], ["H", 0.5, 0.3333, 0.2562], ["H", 0.6667, 0.6667, 0.2562], ["H", 0.8333, 0.0, 0.2562], ["H", 0.6667, 0.1667, 0.2562], ["H", 0.8333, 0.5, 0.2562], ["H", 0.0, 0.8333, 0.2562], ["H", 0.0, 0.3333, 0.2562], ["Si", 0.7327, 0.2573, 0.9029], ["Si", 0.3877, 0.94, 0.7881], ["O", 0.6669, 0.8866, 0.9623], ["Si", 0.0535, 0.8059, 0.6962], ["O", 0.0622, 0.9781, 0.7617], ["O", 0.3621, 0.5607, 0.9169], ["O", 0.9876, 0.6566, 0.6768], ["O", 0.6718, 0.1001, 0.9197], ["O", 0.1796, 0.5846, 0.669], ["O", 0.7355, 0.8939, 0.7264], ["O", 0.7397, 0.7362, 0.6704], ["O", 0.4955, 0.2937, 0.7828], ["O", 0.3331, 0.357, 0.7378], ["O", 0.4682, 0.2771, 0.7012], ["O", 0.5149, 0.6714, 0.7467], ["O", 0.6975, 0.4644, 0.6763], ["Si", 0.0279, 0.3055, 0.8741], ["O", 0.7783, 0.0464, 0.6813], ["O", 0.5093, 0.5324, 0.6933], ["O", 0.4169, 0.508, 0.8647], ["Si", 0.2108, 0.3941, 0.7273], ["O", 0.6692, 0.2715, 0.7252], ["O", 0.2274, 0.5358, 0.8137], ["Tm", 0.5864, 0.5203, 0.8433], ["Si", 0.8203, 0.4755, 0.952], ["O", 0.635, 0.9439, 0.843], ["O", 0.0141, 0.3015, 0.8393], ["O", 0.742, 0.5173, 0.7987], ["O", 0.4797, 0.2586, 0.8376], ["O", 0.1598, 0.8626, 0.9639], ["Si", 0.3757, 0.2008, 0.8071], ["O", 0.8631, 0.6953, 0.6303], ["Si", 0.1178, 0.0627, 0.8858], ["O", 0.9483, 0.9704, 0.6308], ["O", 0.6117, 0.485, 0.7436], ["Si", 0.89, 0.8304, 0.6523], ["O", 0.7367, 0.7774, 0.8352], ["O", 0.947, 0.7512, 0.7244], ["O", 0.1637, 0.7945, 0.6325], ["O", 0.207, 0.8399, 0.7074], ["O", 0.5313, 0.0659, 0.7719], ["Si", 0.8073, 0.1899, 0.6642], ["O", 0.9995, 0.7004, 0.7741], ["O", 0.8261, 0.6273, 0.9628], ["O", 0.8168, 0.1657, 0.9664], ["O", 0.3004, 0.1447, 0.964], ["Tm", 0.1368, 0.6682, 0.7381], ["O", 0.5179, 0.0165, 0.9662], ["Si", 0.5932, 0.468, 0.7787], ["O", 0.7913, 0.1636, 0.7543], ["Tm", 0.0587, 0.1435, 0.7847], ["O", 0.6756, 0.3438, 0.9672], ["O", 0.4771, 0.5104, 0.9638], ["O", 0.501, 0.2216, 0.6225], ["O", 0.2438, 0.2283, 0.809], ["Si", 0.632, 0.1259, 0.7431], ["O", 0.0718, 0.1871, 0.8857], ["O", 0.964, 0.7524, 0.8258], ["Si", 0.4442, 0.1538, 0.8668], ["Si", 0.9432, 0.3145, 0.7528], ["Si", 0.3304, 0.5688, 0.8822], ["O", 0.9718, 0.4934, 0.9651], ["O", 0.3866, 0.7356, 0.8702], ["Tm", 0.3872, 0.6504, 0.7831], ["O", 0.5434, 0.5171, 0.6343], ["O", 0.2864, 0.1296, 0.8756], ["O", 0.2381, 0.54, 0.7433], ["O", 0.8226, 0.1673, 0.6301], ["O", 0.212, 0.3862, 0.6924], ["O", 0.7795, 0.6246, 0.8688], ["O", 0.5011, 0.9677, 0.6321], ["O", 0.3171, 0.0287, 0.8026], ["O", 0.4036, 0.8468, 0.8155], ["O", 0.0201, 0.9087, 0.676], ["Si", 0.9171, 0.6169, 0.8043], ["O", 0.9537, 0.4541, 0.7395], ["Si", 0.34, 0.5228, 0.9506], ["O", 0.3695, 0.6869, 0.6302], ["O", 0.9933, 0.9238, 0.868], ["Si", 0.7273, 0.9105, 0.8186], ["Si", 0.6236, 0.562, 0.6671], ["O", 0.1538, 0.4697, 0.8816], ["Si", 0.6481, 0.93, 0.7017], ["O", 0.8692, 0.2712, 0.885], ["Si", 0.5093, 0.8279, 0.6445], ["Si", 0.0848, 0.6431, 0.6519], ["Si", 0.9551, 0.8124, 0.7569], ["Si", 0.1516, 0.0035, 0.9515], ["O", 0.6736, 0.2171, 0.6704], ["O", 0.5182, 0.5404, 0.7982], ["O", 0.6526, 0.8386, 0.6289], ["Si", 0.4812, 0.4164, 0.7192], ["O", 0.1251, 0.0024, 0.9176], ["O", 0.3366, 0.6599, 0.9658], ["O", 0.7994, 0.4141, 0.9194], ["O", 0.3045, 0.8023, 0.7672], ["O", 0.9914, 0.508, 0.63], ["O", 0.7921, 0.7609, 0.7675], ["Si", 0.8755, 0.7742, 0.8523], ["Si", 0.6293, 0.3058, 0.6927], ["O", 0.9678, 0.5112, 0.8175], ["O", 0.0552, 0.2609, 0.7395], ["Si", 0.4622, 0.8763, 0.8492], ["O", 0.0109, 0.0031, 0.9659], ["O", 0.9595, 0.3222, 0.6746], ["Si", 0.6674, 0.037, 0.9518], ["O", 0.0021, 0.3279, 0.7863], ["O", 0.6331, 0.8539, 0.7874], ["O", 0.5904, 0.245, 0.8862], ["O", 0.5636, 0.9949, 0.7199], ["O", 0.8851, 0.0331, 0.8116], ["Si", 0.0605, 0.4285, 0.8156], ["O", 0.429, 0.9977, 0.8618], ["Si", 0.6694, 0.7953, 0.7555], ["O", 0.5239, 0.8174, 0.679], ["O", 0.1644, 0.3609, 0.6351], ["O", 0.1957, 0.3743, 0.9635], ["Si", 0.1296, 0.4132, 0.6661]]}, "structure_after_r2scan": {"lattice_angstrom": [[9.228, 5.328, 0.0], [-9.228, 5.328, 0.0], [0.0, 0.0, 45.954]], "sites_fractional": [["Si", 0.9954, 0.4948, 0.5946], ["Si", 0.1676, 0.8242, 0.5971], ["Si", 0.9955, 0.9941, 0.5969], ["Si", 0.1684, 0.3361, 0.5992], ["Si", 0.3385, 0.6659, 0.5947], ["Si", 0.3612, 0.1751, 0.5972], ["Si", 0.5107, 0.5051, 0.5981], ["Si", 0.6682, 0.8346, 0.5936], ["Si", 0.5008, 0.9933, 0.5971], ["Si", 0.6384, 0.3133, 0.5961], ["Si", 0.8382, 0.6676, 0.5952], ["Si", 0.8324, 0.1648, 0.5951], ["C", 0.1671, 0.6612, 0.5819], ["C", 0.3338, 0.995, 0.5844], ["C", 0.1731, 0.1663, 0.5882], ["C", 0.3373, 0.4977, 0.5844], ["C", 0.5008, 0.8319, 0.5805], ["C", 0.4995, 0.3436, 0.5794], ["C", 0.6717, 0.6688, 0.5825], ["C", 0.8355, 0.0013, 0.5814], ["C", 0.6639, 0.1619, 0.5828], ["C", 0.8236, 0.491, 0.5842], ["C", 0.0058, 0.8332, 0.5824], ["C", 0.0014, 0.3309, 0.5828], ["Si", 0.1671, 0.666, 0.5413], ["Si", 0.3329, 0.9988, 0.5423], ["Si", 0.1687, 0.1669, 0.5432], ["Si", 0.3343, 0.499, 0.5423], ["Si", 0.5, 0.8335, 0.5407], ["Si", 0.4999, 0.336, 0.5402], ["Si", 0.6669, 0.6662, 0.5415], ["Si", 0.8336, 0.0001, 0.541], ["Si", 0.6659, 0.1658, 0.5416], ["Si", 0.8299, 0.4972, 0.5421], ["Si", 0.0015, 0.8337, 0.5416], ["Si", 0.0008, 0.333, 0.5417], ["C", 0.1667, 0.5, 0.528], ["C", 0.3333, 0.8333, 0.528], ["C", 0.1667, 1.0, 0.528], ["C", 0.3333, 0.3333, 0.528], ["C", 0.5, 0.6667, 0.528], ["C", 0.5, 0.1667, 0.528], ["C", 0.6667, 0.5, 0.528], ["C", 0.8333, 0.8333, 0.528], ["C", 0.6667, 1.0, 0.528], ["C", 0.8333, 0.3333, 0.528], ["C", 0.0, 0.6667, 0.528], ["C", 0.0, 0.1667, 0.528], ["Si", 0.1667, 0.5, 0.4868], ["Si", 0.3333, 0.8333, 0.4868], ["Si", 0.1667, 1.0, 0.4868], ["Si", 0.3333, 0.3333, 0.4868], ["Si", 0.5, 0.6667, 0.4868], ["Si", 0.5, 0.1667, 0.4868], ["Si", 0.6667, 0.5, 0.4868], ["Si", 0.8333, 0.8333, 0.4868], ["Si", 0.6667, 1.0, 0.4868], ["Si", 0.8333, 0.3333, 0.4868], ["Si", 0.0, 0.6667, 0.4868], ["Si", 0.0, 0.1667, 0.4868], ["C", 0.1667, 0.6667, 0.473], ["C", 0.3333, 0.0, 0.473], ["C", 0.1667, 0.1667, 0.473], ["C", 0.3333, 0.5, 0.473], ["C", 0.5, 0.8333, 0.473], ["C", 0.5, 0.3333, 0.473], ["C", 0.6667, 0.6667, 0.473], ["C", 0.8333, 0.0, 0.473], ["C", 0.6667, 0.1667, 0.473], ["C", 0.8333, 0.5, 0.473], ["C", 0.0, 0.8333, 0.473], ["C", 0.0, 0.3333, 0.473], ["Si", 0.1667, 0.6667, 0.432], ["Si", 0.3333, 0.0, 0.432], ["Si", 0.1667, 0.1667, 0.432], ["Si", 0.3333, 0.5, 0.432], ["Si", 0.5, 0.8333, 0.432], ["Si", 0.5, 0.3333, 0.432], ["Si", 0.6667, 0.6667, 0.432], ["Si", 0.8333, 0.0, 0.432], ["Si", 0.6667, 0.1667, 0.432], ["Si", 0.8333, 0.5, 0.432], ["Si", 0.0, 0.8333, 0.432], ["Si", 0.0, 0.3333, 0.432], ["C", 1.0, 0.5, 0.4184], ["C", 0.1667, 0.8333, 0.4184], ["C", 0.0, 0.0, 0.4184], ["C", 0.1667, 0.3333, 0.4184], ["C", 0.3333, 0.6667, 0.4184], ["C", 0.3333, 0.1667, 0.4184], ["C", 0.5, 0.5, 0.4184], ["C", 0.6667, 0.8333, 0.4184], ["C", 0.5, 1.0, 0.4184], ["C", 0.6667, 0.3333, 0.4184], ["C", 0.8333, 0.6667, 0.4184], ["C", 0.8333, 0.1667, 0.4184], ["Si", 1.0, 0.5, 0.3772], ["Si", 0.1667, 0.8333, 0.3772], ["Si", 0.0, 0.0, 0.3772], ["Si", 0.1667, 0.3333, 0.3772], ["Si", 0.3333, 0.6667, 0.3772], ["Si", 0.3333, 0.1667, 0.3772], ["Si", 0.5, 0.5, 0.3772], ["Si", 0.6667, 0.8333, 0.3772], ["Si", 0.5, 1.0, 0.3772], ["Si", 0.6667, 0.3333, 0.3772], ["Si", 0.8333, 0.6667, 0.3772], ["Si", 0.8333, 0.1667, 0.3772], ["C", 0.1667, 0.6667, 0.3634], ["C", 0.3333, 0.0, 0.3634], ["C", 0.1667, 0.1667, 0.3634], ["C", 0.3333, 0.5, 0.3634], ["C", 0.5, 0.8333, 0.3634], ["C", 0.5, 0.3333, 0.3634], ["C", 0.6667, 0.6667, 0.3634], ["C", 0.8333, 0.0, 0.3634], ["C", 0.6667, 0.1667, 0.3634], ["C", 0.8333, 0.5, 0.3634], ["C", 0.0, 0.8333, 0.3634], ["C", 0.0, 0.3333, 0.3634], ["H", 0.1667, 0.6667, 0.3402], ["H", 0.3333, 0.0, 0.3402], ["H", 0.1667, 0.1667, 0.3402], ["H", 0.3333, 0.5, 0.3402], ["H", 0.5, 0.8333, 0.3402], ["H", 0.5, 0.3333, 0.3402], ["H", 0.6667, 0.6667, 0.3402], ["H", 0.8333, 0.0, 0.3402], ["H", 0.6667, 0.1667, 0.3402], ["H", 0.8333, 0.5, 0.3402], ["H", 0.0, 0.8333, 0.3402], ["H", 0.0, 0.3333, 0.3402], ["Si", 0.9963, 0.4992, 0.0004], ["Si", 0.1642, 0.8356, 0.9996], ["Si", 0.9976, 0.0003, 0.0011], ["Si", 0.1699, 0.3391, 0.9994], ["Si", 0.3333, 0.6679, 0.001], ["Si", 0.3282, 0.165, 0.9995], ["Si", 0.4968, 0.5019, 0.9995], ["Si", 0.6656, 0.8415, 0.9979], ["Si", 0.4989, 0.0023, 0.0016], ["Si", 0.6644, 0.332, 0.0024], ["Si", 0.8311, 0.6602, 0.9982], ["Si", 0.8329, 0.1695, 0.0017], ["C", 0.1648, 0.6683, 0.0125], ["C", 0.3316, 0.0008, 0.0137], ["C", 0.1651, 0.1695, 0.0136], ["C", 0.3334, 0.502, 0.015], ["C", 0.4989, 0.8347, 0.0139], ["C", 0.4959, 0.3333, 0.0127], ["C", 0.6672, 0.6707, 0.0106], ["C", 0.8324, 0.0011, 0.0138], ["C", 0.6654, 0.1673, 0.0155], ["C", 0.8315, 0.4996, 0.0152], ["C", 0.9954, 0.8302, 0.0133], ["C", 0.0016, 0.3354, 0.0132], ["Si", 0.1661, 0.6672, 0.0544], ["Si", 0.333, 0.0001, 0.0548], ["Si", 0.1666, 0.1678, 0.0546], ["Si", 0.3333, 0.5, 0.0551], ["Si", 0.5001, 0.8332, 0.0548], ["Si", 0.4984, 0.333, 0.0545], ["Si", 0.6671, 0.6681, 0.0536], ["Si", 0.8329, 0.9996, 0.0548], ["Si", 0.6665, 0.1667, 0.0556], ["Si", 0.8334, 0.5004, 0.0553], ["Si", 0.9985, 0.8318, 0.0544], ["Si", 0.0006, 0.3336, 0.0547], ["C", 0.1667, 0.5, 0.0684], ["C", 0.3333, 0.8333, 0.0684], ["C", 0.1667, 1.0, 0.0684], ["C", 0.3333, 0.3333, 0.0684], ["C", 0.5, 0.6667, 0.0684], ["C", 0.5, 0.1667, 0.0684], ["C", 0.6667, 0.5, 0.0684], ["C", 0.8333, 0.8333, 0.0684], ["C", 0.6667, 1.0, 0.0684], ["C", 0.8333, 0.3333, 0.0684], ["C", 0.0, 0.6667, 0.0684], ["C", 0.0, 0.1667, 0.0684], ["Si", 0.1667, 0.5, 0.1096], ["Si", 0.3333, 0.8333, 0.1096], ["Si", 0.1667, 1.0, 0.1096], ["Si", 0.3333, 0.3333, 0.1096], ["Si", 0.5, 0.6667, 0.1096], ["Si", 0.5, 0.1667, 0.1096], ["Si", 0.6667, 0.5, 0.1096], ["Si", 0.8333, 0.8333, 0.1096], ["Si", 0.6667, 1.0, 0.1096], ["Si", 0.8333, 0.3333, 0.1096], ["Si", 0.0, 0.6667, 0.1096], ["Si", 0.0, 0.1667, 0.1096], ["C", 0.1667, 0.6667, 0.1233], ["C", 0.3333, 0.0, 0.1233], ["C", 0.1667, 0.1667, 0.1233], ["C", 0.3333, 0.5, 0.1233], ["C", 0.5, 0.8333, 0.1233], ["C", 0.5, 0.3333, 0.1233], ["C", 0.6667, 0.6667, 0.1233], ["C", 0.8333, 0.0, 0.1233], ["C", 0.6667, 0.1667, 0.1233], ["C", 0.8333, 0.5, 0.1233], ["C", 0.0, 0.8333, 0.1233], ["C", 0.0, 0.3333, 0.1233], ["Si", 0.1667, 0.6667, 0.1644], ["Si", 0.3333, 0.0, 0.1644], ["Si", 0.1667, 0.1667, 0.1644], ["Si", 0.3333, 0.5, 0.1644], ["Si", 0.5, 0.8333, 0.1644], ["Si", 0.5, 0.3333, 0.1644], ["Si", 0.6667, 0.6667, 0.1644], ["Si", 0.8333, 0.0, 0.1644], ["Si", 0.6667, 0.1667, 0.1644], ["Si", 0.8333, 0.5, 0.1644], ["Si", 0.0, 0.8333, 0.1644], ["Si", 0.0, 0.3333, 0.1644], ["C", 1.0, 0.5, 0.178], ["C", 0.1667, 0.8333, 0.178], ["C", 0.0, 0.0, 0.178], ["C", 0.1667, 0.3333, 0.178], ["C", 0.3333, 0.6667, 0.178], ["C", 0.3333, 0.1667, 0.178], ["C", 0.5, 0.5, 0.178], ["C", 0.6667, 0.8333, 0.178], ["C", 0.5, 1.0, 0.178], ["C", 0.6667, 0.3333, 0.178], ["C", 0.8333, 0.6667, 0.178], ["C", 0.8333, 0.1667, 0.178], ["Si", 1.0, 0.5, 0.2192], ["Si", 0.1667, 0.8333, 0.2192], ["Si", 0.0, 0.0, 0.2192], ["Si", 0.1667, 0.3333, 0.2192], ["Si", 0.3333, 0.6667, 0.2192], ["Si", 0.3333, 0.1667, 0.2192], ["Si", 0.5, 0.5, 0.2192], ["Si", 0.6667, 0.8333, 0.2192], ["Si", 0.5, 1.0, 0.2192], ["Si", 0.6667, 0.3333, 0.2192], ["Si", 0.8333, 0.6667, 0.2192], ["Si", 0.8333, 0.1667, 0.2192], ["C", 0.1667, 0.6667, 0.2329], ["C", 0.3333, 0.0, 0.2329], ["C", 0.1667, 0.1667, 0.2329], ["C", 0.3333, 0.5, 0.2329], ["C", 0.5, 0.8333, 0.2329], ["C", 0.5, 0.3333, 0.2329], ["C", 0.6667, 0.6667, 0.2329], ["C", 0.8333, 0.0, 0.2329], ["C", 0.6667, 0.1667, 0.2329], ["C", 0.8333, 0.5, 0.2329], ["C", 0.0, 0.8333, 0.2329], ["C", 0.0, 0.3333, 0.2329], ["H", 0.1667, 0.6667, 0.2562], ["H", 0.3333, 0.0, 0.2562], ["H", 0.1667, 0.1667, 0.2562], ["H", 0.3333, 0.5, 0.2562], ["H", 0.5, 0.8333, 0.2562], ["H", 0.5, 0.3333, 0.2562], ["H", 0.6667, 0.6667, 0.2562], ["H", 0.8333, 0.0, 0.2562], ["H", 0.6667, 0.1667, 0.2562], ["H", 0.8333, 0.5, 0.2562], ["H", 0.0, 0.8333, 0.2562], ["H", 0.0, 0.3333, 0.2562], ["Si", 0.7391, 0.2475, 0.9028], ["Si", 0.3902, 0.9165, 0.7873], ["O", 0.6668, 0.881, 0.9624], ["Si", 0.0543, 0.7957, 0.6956], ["O", 0.0669, 0.9554, 0.761], ["O", 0.361, 0.5488, 0.9169], ["O", 0.9888, 0.647, 0.6762], ["O", 0.6727, 0.0895, 0.9193], ["O", 0.1785, 0.5737, 0.6697], ["O", 0.7332, 0.8751, 0.7259], ["O", 0.7384, 0.724, 0.6706], ["O", 0.4978, 0.2703, 0.7818], ["O", 0.3329, 0.3368, 0.737], ["O", 0.4684, 0.2608, 0.7004], ["O", 0.5165, 0.6486, 0.7461], ["O", 0.6963, 0.4504, 0.6756], ["Si", 0.0314, 0.2863, 0.8733], ["O", 0.7784, 0.0316, 0.6809], ["O", 0.5089, 0.5164, 0.6932], ["O", 0.4283, 0.4909, 0.8659], ["Si", 0.2115, 0.3745, 0.7265], ["O", 0.6683, 0.2546, 0.7248], ["O", 0.2276, 0.505, 0.813], ["Tm", 0.5936, 0.4979, 0.8433], ["Si", 0.8211, 0.4697, 0.9517], ["O", 0.6403, 0.9204, 0.842], ["O", 0.0065, 0.2768, 0.8387], ["O", 0.7453, 0.4958, 0.7978], ["O", 0.4827, 0.2356, 0.8366], ["O", 0.1598, 0.8579, 0.9641], ["Si", 0.3787, 0.1771, 0.8063], ["O", 0.8627, 0.688, 0.6303], ["Si", 0.1229, 0.0438, 0.8848], ["O", 0.9465, 0.9619, 0.631], ["O", 0.6127, 0.4646, 0.7432], ["Si", 0.8882, 0.8214, 0.6523], ["O", 0.7423, 0.7536, 0.8344], ["O", 0.9468, 0.7318, 0.7235], ["O", 0.1646, 0.7882, 0.6326], ["O", 0.2089, 0.8319, 0.7066], ["O", 0.5341, 0.043, 0.7714], ["Si", 0.8093, 0.1771, 0.6641], ["O", 0.0005, 0.6772, 0.7726], ["O", 0.8261, 0.6216, 0.9625], ["O", 0.8156, 0.1608, 0.9664], ["O", 0.2994, 0.1405, 0.9639], ["Tm", 0.1396, 0.6501, 0.7357], ["O", 0.5189, 0.0128, 0.9661], ["Si", 0.5948, 0.4452, 0.7783], ["O", 0.792, 0.1441, 0.7526], ["Tm", 0.0625, 0.1228, 0.7832], ["O", 0.6765, 0.3396, 0.9671], ["O", 0.4766, 0.505, 0.964], ["O", 0.5014, 0.2191, 0.6223], ["O", 0.2465, 0.2039, 0.8082], ["Si", 0.6322, 0.1084, 0.7423], ["O", 0.0768, 0.1679, 0.8838], ["O", 0.9697, 0.7321, 0.8244], ["Si", 0.4507, 0.134, 0.866], ["Si", 0.9443, 0.294, 0.7516], ["Si", 0.3366, 0.5506, 0.8819], ["O", 0.972, 0.4885, 0.965], ["O", 0.3916, 0.7157, 0.8692], ["Tm", 0.3873, 0.6262, 0.7827], ["O", 0.543, 0.5094, 0.634], ["O", 0.2916, 0.1054, 0.875], ["O", 0.2377, 0.5181, 0.7432], ["O", 0.8264, 0.1601, 0.63], ["O", 0.2145, 0.3731, 0.6916], ["O", 0.7893, 0.6037, 0.868], ["O", 0.5019, 0.9622, 0.6324], ["O", 0.3204, 0.0049, 0.8022], ["O", 0.4066, 0.8231, 0.8148], ["O", 0.0179, 0.8984, 0.6761], ["Si", 0.9208, 0.5958, 0.8031], ["O", 0.9559, 0.4347, 0.7386], ["Si", 0.3392, 0.5161, 0.9508], ["O", 0.3666, 0.6812, 0.6301], ["O", 0.0001, 0.9029, 0.8672], ["Si", 0.7317, 0.8859, 0.8177], ["Si", 0.6228, 0.5496, 0.6668], ["O", 0.161, 0.4498, 0.8796], ["Si", 0.6479, 0.9135, 0.7011], ["O", 0.8784, 0.2595, 0.8863], ["Si", 0.5079, 0.8204, 0.6443], ["Si", 0.0883, 0.6359, 0.6516], ["Si", 0.9566, 0.7905, 0.7562], ["Si", 0.152, 0.9981, 0.9515], ["O", 0.6753, 0.2039, 0.67], ["O", 0.5194, 0.5156, 0.7981], ["O", 0.6513, 0.8312, 0.629], ["Si", 0.4826, 0.3999, 0.7188], ["O", 0.1275, 0.9915, 0.9175], ["O", 0.3369, 0.6546, 0.9656], ["O", 0.8013, 0.4039, 0.9193], ["O", 0.3048, 0.7792, 0.7664], ["O", 0.9944, 0.5011, 0.63], ["O", 0.7942, 0.7411, 0.7666], ["Si", 0.8832, 0.7533, 0.8514], ["Si", 0.6301, 0.2917, 0.6921], ["O", 0.972, 0.4907, 0.8162], ["O", 0.0556, 0.24, 0.738], ["Si", 0.4687, 0.8559, 0.8483], ["O", 0.0114, 0.999, 0.9656], ["O", 0.9607, 0.3092, 0.6751], ["Si", 0.6673, 0.0305, 0.9519], ["O", 0.0005, 0.3034, 0.7852], ["O", 0.6345, 0.8297, 0.787], ["O", 0.5982, 0.2331, 0.8847], ["O", 0.5632, 0.9788, 0.7189], ["O", 0.8892, 0.0078, 0.8102], ["Si", 0.0593, 0.403, 0.8146], ["O", 0.4407, 0.9803, 0.8611], ["Si", 0.6704, 0.7742, 0.7548], ["O", 0.522, 0.8028, 0.6786], ["O", 0.1647, 0.3544, 0.6348], ["O", 0.1946, 0.3692, 0.9637], ["Si", 0.13, 0.4025, 0.666]]}, "definitions": "The barrier for holes is the channel's valence edge less the insulator's, and that for electrons is the insulator's conduction edge less the channel's. By our own rule, the glass's valence edge passes over one filled level for every 20 anions, which in oxides usually puts it 0.2 to 0.7 eV under the highest, and with nitrogen can put it further. Its conduction edge passes over up to as many empty levels that are spread over fewer than ten atoms.", "run_times": ["r²SCAN and HSE06 on the channel's crystal in our DFT code (8 atoms): 8 s on 16 vCPUs (Intel Xeon).", "melt, quench and vibrations of the glass with PET-MAD, 6 runs (115 atoms): 1,721 to 2,718 s each on 4 vCPUs (AMD EPYC).", "r²SCAN relaxation of the glass in our DFT code, 6 runs (115 atoms): 211 to 540 s each on 16 vCPUs (Intel Xeon).", "levels of the glass in our DFT code, once with HSE06 and twice with dielectric-dependent PBE0, 6 runs (115 atoms): 293 to 575 s each on 16 vCPUs (Intel Xeon).", "melt and quench of the insulator on the channel with PET-MAD, 10 runs (286 atoms): 1,356 to 2,663 s each on 16 vCPUs (AMD EPYC).", "r²SCAN relaxation of the stack in our DFT code, 10 runs (382 atoms): 235 to 576 s each on 16 vCPUs (Intel Xeon)."]}